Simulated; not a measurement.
{"formula": "Ca2Mn3CuGe4", "space_group": "P-4m2", "property": "Bader charges", "method": {"name": "r²SCAN, with Bader's analysis of the density", "program": "our DFT code", "known_error": "In our tests on over 100 crystals, our DFT code's and VASP's mean charges of an element differed by 0.01 e in the median, and by about 0.3 e at most, in perchlorates, where our DFT code's match a calculation with all the electrons."}, "notes": ["Sites are numbered by element in the order of the structure's list, and are given only where an element's atoms differ by 0.05 e or more.", "A Bader charge is not an oxidation state: in a salt it's usually smaller, and in an alloy it also counts how the atoms share the space.", "Our own script averages the atoms' charges, and gives any maximum of the density on a bond between two like atoms of a non-metal or metalloid to those atoms.", "Electrons between the atoms, as in an electride, count as an atom's unless the density has a maximum there.", "The remaining notes are on the crystal's structure and ground state.", "r²SCAN can give a metal moments that are too large, or that the real one lacks, and can choose the wrong order."], "structure": {"cell": {"a": 4.166, "c": 10.684}, "sites": [["Ca", "2g", 0, 0.5, 0.2546], ["Mn", "1a", 0, 0, 0], ["Mn", "1b", 0.5, 0.5, 0], ["Mn", "1c", 0.5, 0.5, 0.5], ["Cu", "1d", 0, 0, 0.5], ["Ge", "2g", 0, 0.5, 0.6274], ["Ge", "2g", 0, 0.5, 0.8641]], "relaxed_in": "r²SCAN", "starting_structure": "a calculated one, made by putting other elements into a structure from the Materials Project or the Crystallography Open Database and relaxing it with the learned potential PET-OMat"}, "values": {"mean_charges_e": {"Ca": 1.41, "Mn": 0.49, "Cu": -0.19, "Ge": -1.02}, "charges_of_unlike_sites_e": {"Mn1": 0.47, "Mn2": 0.46, "Mn3": 0.53, "Ge1": -0.86, "Ge2": -1.18}, "mean_basin_volumes_Å3": {"Ca": 13.9, "Mn": 14.8, "Cu": 15.9, "Ge": 24.3}}, "ground_state": {"method": "r²SCAN", "program": "our DFT code", "energy_above_hull_meV_per_atom": 6, "magnetic_order": "ferrimagnetic"}, "run_times": {"this_property": ["Our DFT code, r²SCAN single point with Bader charges (10 atoms, 486 k-points, spin-polarised): 36 s on 16 vCPUs (AMD EPYC)."]}}